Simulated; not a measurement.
{"formula": "ZrZn12", "space_group": "I4/mmm", "property": "orbital make-up of the electronic states", "method": {"name": "r²SCAN, with Löwdin's projections of the states", "program": "our DFT code", "known_error": "In our tests on 61 crystals, our DFT code and VASP agreed within 0.05 eV on a centre and 1 point on a share nine times in ten, but another choice of orbitals often changes a share by 10 to 60% of itself, and typically moves a centre by 0.1 eV, or by 0.3 for an early metal's d and 0.7 for a metal's p."}, "notes": ["Our DFT code projects the states on free atoms' orbitals, made orthogonal by Löwdin's method, and our own script averages over energy, so counts and shares are approximate.", "A shell's centre is the mean energy of the middle 80% of its filled states, over all its element's atoms, and its marks are the means around their 10% and 90% points. Its count includes its share of the bonds, so a formally empty shell has one too.", "In our tests against measurement (in arXiv:1505.05245 and arXiv:2007.11150), r²SCAN put the d states of Zn and Cd 1.6 to 3.2 eV too high.", "Energies are from the Fermi level, and states are counted down to −17 eV. A shell may have gaps between its marks, so its centre is a mean and needn't be a level. Weight in a distant band can pull a mark far out, and the centre too.", "Densities of states are of both spins, and are converged to about 5%, except beside narrow peaks and in dips. Those at the Fermi level are averaged over about 0.1 eV, so beside a steep edge they take in its tail."], "caution": "Some of these results are doubtful; see the notes after them.", "structure": {"cell": {"a": 8.578, "c": 5.145}, "sites": [["Zr", "2a", 0, 0, 0], ["Zn", "8f", 0.25, 0.25, 0.25], ["Zn", "8i", 0.352, 0, 0], ["Zn", "8j", 0.2872, 0.5, 0]], "relaxed_in": "r²SCAN", "starting_structure": "a calculated one, made by putting other elements into a structure from the Materials Project or the Crystallography Open Database and relaxing it with the learned potential PET-OMat"}, "values": {"filled_shells": {"Zr 4d": {"electrons_per_atom": 3.9, "centre_eV": -1.97, "lower_mark_eV": -6.1, "upper_mark_eV": -0.4}, "Zn 3d": {"electrons_per_atom": 10.0, "centre_eV": -8.01, "lower_mark_eV": -8.8, "upper_mark_eV": -7.4}}, "states_at_the_fermi_level_per_eV_per_atom": 0.27, "mean_states_per_eV_per_atom_in_ranges_from_the_fermi_level": {"−1.5 to 0 eV": 0.29, "−0.3 to 0 eV": 0.22, "0 to 0.3 eV": 0.27, "0 to 1.5 eV": 0.25}, "shares_at_the_fermi_level_percent": {"Zr 4d": 37, "Zn 3d": 2, "the rest": 61}, "states_at_the_fermi_level_per_eV_per_atom_of_its_element": {"Zr 4d": 1.28, "Zn 3d": 0.007}}, "ground_state": {"method": "r²SCAN", "program": "our DFT code", "energy_above_hull_meV_per_atom": 0, "magnetic_order": "none"}, "notes_on_the_results": {"notes": ["Within 1.5 eV of the Fermi level the density of states, per eV and atom and averaged over about 0.1 eV, is highest (0.48) at the upper end of that range. Within 1.5 eV of the Fermi level it is lowest (0.13) at +0.80 eV.", "The rest of the states lies in shells that aren't named, such as most elements' outer s, or in no orbital, as between the atoms. At the Fermi level it is so large that the named shells are a poor description. Most metals' empty p shells aren't projected on, so their neighbours' counts and shares take in part of that weight."]}, "run_times": {"this_property": ["Our DFT code, r²SCAN single point with density of states (13 atoms, 8×8×8 k-mesh, 15×15×15 k-mesh for the density of states): 31 s on 16 vCPUs (AMD EPYC)."]}}